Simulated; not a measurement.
{"material": "amorphous Sn₄₇Ga₂₅Zn₂₃In₅ oxide", "family": "amorphous oxide semiconductors", "design": {"base": "Sn", "second": "In", "second_percent": 5, "third": "Zn", "third_percent": 23, "fourth": "Ga", "fourth_percent": 25}, "nominal_atomic_percent": {"Ga": 9.54, "In": 1.91, "O": 61.83, "Sn": 17.94, "Zn": 8.78}, "method": "One cell of this glass, which learned potentials quenched from the melt and DFT then relaxed. One cell's values scatter about the glass's. Springs kept the hot anions from pairing. So fast a quench leaves more disorder than a real glass has, and the composition may really crystallise or unmix. VASP then calculated the cells in r²SCAN+rVV10 at one k-point, without spin. A cell counts as relaxed if no force is over 0.15 eV/Å. A learned potential proposes how the ions follow a strain or a field, and directions in which it slides are pinned. That can leave one cell's modulus a fifth too high. The moduli are Voigt's averages, an upper bound. Neighbours are counted within 1.32 times the cation's usual distance to its three nearest anions, and their means are over the cations. The mean bond length averages each kind of bond's median. The formation energy is from the elements' crystals and molecules, whose runs had their own cutoff and k-meshes, with no correction. The electrons' responses are plain r²SCAN's. The spectrum is of independent electrons on a finer mesh, with the empty bands raised by HSE06's shift. Tauc's line is fitted where α is 30,000 to 200,000 per cm, and no gap is given where it ends well below the cells' lowest transitions. The index is at 633 nm, from ε∞ in a finite field, with that spectrum's dispersion.", "check_against_measurements": {"summary": "Against measurements on dense films and bulk glasses of oxides and oxynitrides, this method's mean error, and its root-mean-square error in a change, were: density 1% low and 5% (45 cases); Young's modulus 18% low and 21% (29 cases); index 1% high and 3% (34 cases); dielectric constant κ 3% low and 37% (76 cases); Tauc gap 13% low and 23% (31 cases, and 1 with no value). Over amorphous materials of all sorts, they were 1% high and 2% for 50 bond lengths, and 1% high and 13% for 53 coordination numbers. No formation energy or thermal conductivity was compared.", "properties": {"density": {"bar": "met", "least_change_taken_as_resolved": "12%"}, "Young's modulus": {"bar": "missed, with an error in a change of 21% (23% among films), against a bar of 11% and 64% for predicting no change", "least_change_taken_as_resolved": "26%"}, "refractive index": {"bar": "missed, with an error in a change of 4.1% among films, against a bar of 3.5% and 19% for predicting no change", "least_change_taken_as_resolved": "7%"}, "dielectric constant κ": {"bar": "missed, with an error in a change of 37% (45% among films), against a bar of 15% and 90% for predicting no change", "least_change_taken_as_resolved": "57%"}, "mean bond length": {"bar": "missed, with an error in a change of 2.7% among films, against a bar of 2% and 22% for predicting no change", "least_change_taken_as_resolved": "4%"}, "mean coordination number": {"bar": "missed, with an error in a change of 13% (15% among films), against a bar of 10% and 69% for predicting no change", "least_change_taken_as_resolved": "17%"}}}, "atoms_in_the_cell": {"Ga": 9, "In": 3, "O": 62, "Sn": 18, "Zn": 8}, "density_g_per_cm3": 6.09, "youngs_modulus_gpa": 121.777, "mean_coordination": 5.184, "mean_bond_length_angstrom": 2.024, "formation_energy_ev_per_atom": -1.771, "bulk_modulus_gpa": 101.778, "shear_modulus_gpa": 46.816, "failures": [], "structure_from_the_learned_potential": {"cubic_cell_side_angstrom": 10.822, "positions_angstrom": {"Ga": [[0.792, 7.622, 3.366], [2.973, 9.28, 7.274], [6.835, 9.851, 1.111], [10.013, 9.476, 0.483], [9.916, 2.19, 4.016], [5.452, 9.419, 5.32], [2.1, 6.464, 8.458], [8.916, 7.078, 1.741], [7.408, 6.445, 5.388]], "In": [[1.237, 3.376, 9.679], [5.088, 1.151, 7.683], [3.841, 6.56, 5.48]], "O": [[5.889, 7.659, 6.118], [6.5, 1.648, 5.218], [5.442, 5.632, 1.857], [2.094, 8.262, 2.232], [7.259, 7.953, 1.183], [10.381, 9.42, 9.204], [8.344, 10.416, 10.79], [3.211, 7.429, 7.33], [9.215, 5.456, 5.926], [2.493, 9.495, 9.056], [10.709, 6.363, 2.366], [7.219, 5.914, 7.169], [4.735, 0.21, 9.604], [8.118, 2.406, 3.07], [2.152, 2.958, 2.626], [7.097, 0.431, 7.869], [1.932, 10.737, 3.351], [4.991, 10.61, 3.836], [4.793, 3.465, 0.829], [4.118, 2.364, 6.286], [2.513, 4.706, 8.762], [3.982, 8.409, 4.478], [3.254, 10.762, 1.127], [5.019, 8.984, 1.346], [7.882, 3.062, 0.061], [6.026, 5.923, 9.596], [0.459, 6.672, 7.418], [9.654, 0.432, 7.356], [9.502, 0.245, 4.569], [1.189, 3.897, 6.454], [8.315, 5.304, 1.616], [9.002, 5.609, 9.11], [5.807, 8.591, 9.642], [4.607, 4.987, 6.813], [9.618, 7.678, 0.083], [9.722, 8.854, 2.242], [1.076, 6.911, 9.893], [2.392, 2.089, 0.07], [9.15, 2.618, 5.852], [5.96, 0.853, 1.185], [4.664, 2.701, 9.048], [5.195, 2.88, 3.409], [7.357, 9.825, 5.441], [8.267, 8.29, 8.215], [10.014, 3.31, 8.388], [10.338, 4.09, 3.829], [0.682, 1.662, 5.107], [4.579, 10.074, 6.836], [2.418, 5.38, 1.722], [3.98, 4.844, 4.365], [7.531, 10.432, 2.734], [10.702, 8.698, 4.608], [1.615, 6.451, 4.636], [0.51, 10.761, 0.371], [1.356, 1.676, 8.396], [1.536, 10.118, 6.625], [3.686, 7.381, 10.604], [8.152, 7.357, 3.971], [10.508, 1.708, 2.263], [6.805, 3.325, 7.333], [0.045, 3.955, 0.446], [6.868, 4.858, 4.605]], "Sn": [[5.593, 7.034, 0.474], [3.959, 9.385, 10.369], [6.318, 1.238, 3.195], [3.579, 9.549, 2.822], [3.928, 4.242, 2.469], [4.431, 1.739, 10.822], [8.069, 0.864, 6.114], [6.412, 7.399, 8.159], [0.722, 10.5, 4.933], [8.688, 9.28, 3.94], [0.313, 5.489, 5.73], [0.733, 4.445, 2.257], [1.555, 1.132, 1.678], [0.079, 2.191, 6.961], [8.501, 4.356, 7.526], [5.464, 3.607, 5.401], [10.082, 7.312, 9.003], [8.549, 10.218, 8.773]], "Zn": [[5.479, 4.351, 8.54], [9.105, 4.559, 10.695], [3.051, 3.705, 7.147], [2.026, 6.988, 0.726], [1.056, 10.772, 9.239], [8.26, 4.408, 3.362], [8.891, 1.996, 1.218], [6.615, 4.184, 0.983]]}}, "structure_relaxed_by_dft": {"cubic_cell_side_angstrom": 10.803, "positions_angstrom": {"Ga": [[0.758, 7.636, 3.343], [2.988, 9.266, 7.266], [6.821, 9.842, 1.096], [10.01, 9.457, 0.483], [9.892, 2.19, 4.0], [5.452, 9.409, 5.308], [2.125, 6.462, 8.468], [8.886, 7.055, 1.743], [7.398, 6.428, 5.377]], "In": [[1.232, 3.379, 9.66], [5.104, 1.169, 7.678], [3.836, 6.551, 5.462]], "O": [[5.893, 7.644, 6.091], [6.494, 1.641, 5.202], [5.417, 5.627, 1.876], [2.088, 8.258, 2.219], [7.243, 7.948, 1.189], [10.374, 9.397, 9.174], [8.345, 10.425, 10.771], [3.244, 7.415, 7.327], [9.195, 5.467, 5.93], [2.486, 9.459, 9.05], [10.671, 6.347, 2.356], [7.184, 5.88, 7.166], [4.716, 0.204, 9.581], [8.101, 2.398, 3.045], [2.144, 2.947, 2.627], [7.094, 0.425, 7.864], [1.911, 10.707, 3.356], [4.998, 10.589, 3.816], [4.771, 3.454, 0.832], [4.101, 2.344, 6.27], [2.525, 4.695, 8.755], [3.957, 8.405, 4.479], [3.255, 10.762, 1.138], [4.994, 8.959, 1.349], [7.855, 3.033, 0.034], [6.038, 5.907, 9.605], [0.482, 6.686, 7.402], [9.651, 0.435, 7.341], [9.484, 0.256, 4.563], [1.175, 3.908, 6.44], [8.273, 5.282, 1.594], [8.998, 5.595, 9.079], [5.806, 8.587, 9.617], [4.594, 4.977, 6.801], [9.579, 7.665, 0.077], [9.743, 8.837, 2.255], [1.066, 6.887, 9.892], [2.373, 2.091, 0.068], [9.127, 2.631, 5.853], [5.953, 0.85, 1.168], [4.648, 2.702, 9.041], [5.179, 2.868, 3.405], [7.359, 9.806, 5.439], [8.253, 8.272, 8.185], [9.996, 3.291, 8.388], [10.307, 4.089, 3.82], [0.69, 1.672, 5.098], [4.588, 10.073, 6.826], [2.411, 5.373, 1.737], [3.96, 4.832, 4.363], [7.534, 10.413, 2.723], [10.665, 8.685, 4.637], [1.614, 6.458, 4.612], [0.53, 10.739, 0.362], [1.381, 1.68, 8.366], [1.532, 10.096, 6.634], [3.683, 7.345, 10.56], [8.137, 7.342, 3.943], [10.481, 1.695, 2.245], [6.784, 3.292, 7.329], [0.039, 3.946, 0.449], [6.863, 4.829, 4.606]], "Sn": [[5.582, 7.016, 0.49], [3.953, 9.362, 10.353], [6.314, 1.24, 3.176], [3.566, 9.538, 2.823], [3.916, 4.229, 2.472], [4.406, 1.731, 10.801], [8.058, 0.871, 6.11], [6.403, 7.379, 8.148], [0.717, 10.491, 4.948], [8.678, 9.265, 3.935], [0.314, 5.511, 5.719], [0.723, 4.438, 2.252], [1.547, 1.132, 1.678], [0.086, 2.194, 6.95], [8.479, 4.332, 7.509], [5.447, 3.592, 5.395], [10.07, 7.297, 8.983], [8.547, 10.194, 8.753]], "Zn": [[5.448, 4.357, 8.536], [9.077, 4.535, 10.669], [3.034, 3.691, 7.127], [2.027, 6.974, 0.731], [1.063, 10.76, 9.206], [8.231, 4.392, 3.334], [8.85, 1.936, 1.188], [6.59, 4.171, 0.951]]}}, "run_times": ["melt and quench on the learned potential PET-MAD-S 1.6 (with VASP's single points, to correct its pressure), 6 runs (100 to 102 atoms): 3,969 to 7,327 s each on 16 vCPUs (AMD EPYC).", "r²SCAN+rVV10 relaxation in VASP, 6 runs (100 to 102 atoms): 1,119 to 2,124 s each on 16 vCPUs (AMD EPYC, Intel Xeon).", "r²SCAN response to a field in VASP, 4 runs (100 to 102 atoms): 3,416 to 4,449 s each on 16 vCPUs (AMD EPYC).", "r²SCAN+rVV10 force constants in VASP, 4 runs (100 to 102 atoms): 1,539 to 2,723 s each on 16 vCPUs (AMD EPYC, Intel Xeon).", "r²SCAN+rVV10 elastic constants in VASP, 6 runs (100 to 102 atoms): 2,098 to 4,674 s each on 16 vCPUs (AMD EPYC, Intel Xeon).", "HSE06 levels in VASP, 4 runs (100 to 102 atoms): 245 to 479 s each on 16 vCPUs (AMD EPYC, Intel Xeon).", "r²SCAN optical spectrum in VASP, 4 runs (100 to 102 atoms): 1,971 to 2,409 s each on 16 vCPUs (AMD EPYC)."]}